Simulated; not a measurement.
{"formula": "InAlTe2", "space_group": "I4/mcm", "property": "lattice thermal conductivity", "of": {"temperature_K": 300}, "method": {"name": "harmonic phonons by finite displacements in r²SCAN+rVV10", "program": "Our DFT code for the forces and phonopy 4.13 for the interpolation, with our own scripts for the force constants and sums", "known_error": "In our tests of r²SCAN, 11 of 136 crystals with a measured structure had an imaginary mode, and in 7 crystals whose lowest mode was at 20i to 73i cm⁻¹, VASP's lay within 9 cm⁻¹ of it."}, "notes": ["The electrons are smeared by 0.15 eV, which weakens any anomaly that comes from the Fermi surface.", "In a metal an imaginary mode can depend on the functional: in our test on a compound without moments, one of about 70i cm⁻¹ in r²SCAN was a real 75 in PBEsol.", "The k-points can move a metal's low modes far: in our tests a denser mesh raised one by half in one metal, and made a large imaginary one real in another.", "The values leave out spin–orbit coupling."], "caution": "Some of these results are doubtful; see the notes after them.", "values": {"conductivity_W_per_m_K": null}, "structure": {"cell": {"a": 8.495, "c": 6.717}, "sites": [["In", "4a", 0, 0, 0.25], ["Al", "4b", 0, 0.5, 0.25], ["Te", "8h", 0.1695, 0.6695, 0]], "relaxed_in": "r²SCAN+rVV10", "starting_structure": "a calculated one, made by putting other elements into a structure from the Materials Project or the Crystallography Open Database and relaxing it with the learned potential PET-OMat"}, "ground_state": {"method": "r²SCAN+rVV10", "program": "our DFT code", "energy_above_hull_meV_per_atom": 0, "magnetic_order": "none"}, "notes_on_the_results": {"notes": ["No conductivity was calculated, since the Boltzmann equation needs every phonon to be real.", "The imaginary modes weren't calculated again with more k-points, although too few can make one where the bands are steep.", "There are imaginary modes at 3 of the 4 wavevectors that were calculated. The lowest calculated mode is 33i cm⁻¹ at Γ. It has 71% of its kinetic energy on In and 26% on Te, and moves the atoms mostly along c. In moves furthest. So the crystal, as calculated, would distort at 0 K, unless zero-point motion prevents it. Heat can make such a structure stable, which harmonic phonons can't show.", "The remaining notes are on the crystal's structure and ground state.", "In r²SCAN+rVV10, a gap as narrow as this crystal's is often half the real one, or less."]}, "run_times": {"this_property": ["Our DFT code, r²SCAN+rVV10 single point (8 atoms, 360 k-points): 17 s on 4 vCPUs (AMD EPYC).", "Our DFT code, r²SCAN+rVV10 single point, 19 runs: from 21 s (8 atoms, 360 k-points) to 48 s (16 atoms, 180 k-points) on 16 vCPUs (AMD EPYC), summing to 11 min.", "phonopy, phonon spectrum and thermal properties from given force constants (8 atoms): 2 s on 4 vCPUs (Intel Xeon).", "phonopy, phonon density of states from given force constants (8 atoms): 1 s on 4 vCPUs (Intel Xeon).", "Together these used 3.0 vCPU-hours."]}}